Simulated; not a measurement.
{"formula": "MgIr4Sn6", "space_group": "I-42m", "property": "orbital make-up of the electronic states", "method": {"name": "r²SCAN, with Löwdin's projections of the states", "program": "our DFT code", "known_error": "In our tests on 61 crystals, our DFT code and VASP agreed within 0.05 eV on a centre and 1 point on a share nine times in ten, but another choice of orbitals often changes a share by 10 to 60% of itself, and typically moves a centre by 0.1 eV, or by 0.3 for an early metal's d and 0.7 for a metal's p."}, "notes": ["Our DFT code projects the states on free atoms' orbitals, made orthogonal by Löwdin's method, and our own script averages over energy, so counts and shares are approximate.", "A shell's centre is the mean energy of the middle 80% of its filled states, over all its element's atoms, and its marks are the means around their 10% and 90% points. Its count includes its share of the bonds, so a formally empty shell has one too.", "Energies are from the Fermi level, and states are counted down to −12 eV, or −17 for Sn 5s and Sn 5p. A shell may have gaps between its marks, so its centre is a mean and needn't be a level. Weight in a distant band can pull a mark far out, and the centre too.", "Densities of states are of both spins, and are converged to about 5%, except beside narrow peaks and in dips. Those at the Fermi level are averaged over about 0.1 eV, so beside a steep edge they take in its tail.", "The rest of the states lies in shells that aren't named, such as most elements' outer s, or in no orbital, as between the atoms. Most metals' empty p shells aren't projected on, so their neighbours' counts and shares take in part of that weight.", "These states are calculated without spin–orbit coupling, which would split Ir 5d and Sn 5p."], "values": {"filled_shells": {"Ir 5d": {"electrons_per_atom": 8.2, "centre_eV": -3.31, "lower_mark_eV": -5.7, "upper_mark_eV": -1.7}, "Sn 5s": {"electrons_per_atom": 1.4, "centre_eV": -8.17, "lower_mark_eV": -10.6, "upper_mark_eV": -3.5}, "Sn 5p": {"electrons_per_atom": 2.6, "centre_eV": -3.99, "lower_mark_eV": -8.0, "upper_mark_eV": -1.3}}, "states_at_the_fermi_level_per_eV_per_atom": 0.18, "mean_states_per_eV_per_atom_in_ranges_from_the_fermi_level": {"−1.5 to 0 eV": 0.3, "−0.3 to 0 eV": 0.18, "0 to 0.3 eV": 0.16, "0 to 1.5 eV": 0.41}, "shares_at_the_fermi_level_percent": {"Sn 5p": 46, "Ir 5d": 36, "Sn 5s": 7, "the rest": 12}, "states_at_the_fermi_level_per_eV_per_atom_of_its_element": {"Ir 5d": 0.17, "Sn 5s": 0.021, "Sn 5p": 0.15}}, "structure": {"cell": {"a": 6.912, "c": 9.723}, "sites": [["Mg", "2a", 0, 0, 0], ["Ir", "8i", 0.1888, 0.1888, 0.4233], ["Sn", "4c", 0, 0.5, 0], ["Sn", "8i", 0.1597, 0.1597, 0.7055]], "relaxed_in": "r²SCAN", "starting_structure": "a calculated one from the Alexandria database"}, "ground_state": {"method": "r²SCAN", "program": "our DFT code", "energy_above_hull_meV_per_atom": 23, "magnetic_order": "none"}, "notes_on_the_results": {"notes": ["Within 1.5 eV of the Fermi level the density of states, per eV and atom and averaged over about 0.1 eV, is highest (0.74) at the upper end of that range. Within 1.5 eV of the Fermi level it is lowest (0.16) at +0.15 eV."]}, "run_times": {"this_property": ["Our DFT code, r²SCAN single point with density of states (11 atoms, 7×7×7 k-mesh, 14×14×14 k-mesh for the density of states): 59 s on 16 vCPUs (AMD EPYC)."]}}